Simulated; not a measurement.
{"formula": "LaAlMoO6", "space_group": "P312", "property": "band gap", "method": {"name": "HSE06, without phonons or spin–orbit coupling, but for the values that name the coupling", "program": "dft", "known_error": "In our tests on 25 oxides of early transition metals to which it gave 2 to 4 eV, HSE06 missed the measured gap, mostly an edge of absorption, by 0.4 eV on average, and was usually too wide."}, "values": {"band_gap_eV": 3.66, "gap_type": "direct", "valence_top_at": "Γ", "conduction_bottom_at": "Γ", "least_direct_gap_eV": 3.66, "band_gap_with_spin_orbit_eV": 3.65}, "structure": {"cell": {"a": 5.056, "c": 5.174}, "sites": [["La", "1a", 0, 0, 0], ["Al", "1d", "1/3", "2/3", 0.5], ["Mo", "1f", "2/3", "1/3", 0.5], ["O", "6l", 0.0021, 0.3815, 0.7061]], "relaxed_in": "r²SCAN", "starting_structure": "a calculated one from the Alexandria database"}, "ground_state": {"method": "r²SCAN", "program": "dft", "energy_above_hull_meV_per_atom": 69, "band_gap_eV": 2.64, "magnetic_order": "none"}, "notes_on_the_results": {"notes": ["The gap with spin–orbit coupling is HSE06's, less the 0.01 eV that the coupling takes from the gap in r²SCAN on this structure."]}, "run_times": {"this_property": ["HSE06 single point with band energies (9 atoms, 96 k-points, bands at 1 k-point): 22 s on 16 vCPUs (AMD EPYC).", "r²SCAN+SOC single point with band energies (9 atoms, 96 k-points, with a search for the band edges): 38 s on 16 vCPUs (AMD EPYC).", "Together these used 16 vCPU-minutes.", "Of these, the runs added for a study of the band edges with spin–orbit coupling used 10 vCPU-minutes."]}}